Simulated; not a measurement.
{"formula": "BaYAuTe2Se", "space_group": "Cmcm", "property": "phonon spectrum", "method": {"name": "harmonic phonons by finite displacements in r²SCAN+rVV10", "program": "Our DFT code for the forces and phonopy 4.13 for the interpolation, with our own scripts for the force constants and sums", "known_error": "In our tests of r²SCAN, 11 of 136 crystals with a measured structure had an imaginary mode, and in 7 crystals whose lowest mode was at 20i to 73i cm⁻¹, VASP's lay within 9 cm⁻¹ of it."}, "notes": ["The force constants are from frozen waves at 6 distinct wavevectors, on a superlattice that is at least 8 Å across.", "The LO–TO splitting is from Born charges and ε∞ found by perturbation theory in our DFT code with r²SCAN.", "The optical frequencies at Γ are without the shift of the longitudinal modes.", "The zone's boundary is listed only where a wave doubles the cell.", "The dispersion's lines are in the reciprocal axes of the conventional cell, and run from Γ up to the wave that doubles the primitive cell. A point with * is interpolated, which is least sure for the lowest branches, and can make a real mode imaginary. At ζ = 0 the longitudinal modes have their shift for that direction. On a superlattice under 10 Å across, a low mode with * can be off by half or more, as one was in our test of HfVGe.", "A negative frequency is an imaginary one.", "Wavevectors q are in the reciprocal axes of the conventional cell. After ≡ comes the shortest equivalent one.", "The values leave out spin–orbit coupling.", "The remaining notes are on the crystal's structure and ground state.", "Without spin–orbit coupling, a narrow gap in r²SCAN+rVV10 of a compound of Sb, Te, Hg or Tl can be too wide as well as too narrow.", "With spin–orbit coupling a gap in r²SCAN+rVV10 is usually too narrow, so it needn't be nearer the real one than the gap without."], "caution": "Some of these results are doubtful; see the notes after them.", "values": {"has_imaginary_modes": true, "most_imaginary_frequency_cm-1": -24, "most_imaginary_at": "q = (1, 0, 0) ≡ (0, 1, 0)", "highest_frequency_cm-1": 190, "optical_frequencies_at_gamma_cm-1": [-18, 7, 39, 40, 46, 46, 53, 58, 60, 67, 80, 82, 87, 90, 91, 100, 107, 112, 117, 119, 123, 125, 128, 135, 139, 141, 142, 145, 151, 156, 157, 164, 172], "highest_longitudinal_frequency_at_gamma_cm-1": 190, "frequencies_at_zone_boundary_cm-1": {"q = (1, 0, 0) ≡ (0, 1, 0)": [-24, -7, 32, 33, 37, 37, 40, 41, 50, 55, 59, 63, 64, 72, 78, 84, 88, 95, 95, 112, 120, 121, 121, 124, 124, 126, 128, 139, 142, 143, 148, 148, 152, 157, 171, 189], "q = (1, 0, 1/2) ≡ (0, 1, 1/2)": [-18, -18, 33, 33, 39, 39, 45, 45, 50, 50, 68, 68, 69, 69, 84, 84, 92, 92, 95, 95, 113, 113, 125, 125, 125, 125, 135, 135, 141, 141, 151, 151, 159, 159, 181, 181], "q = (0, 0, 1/2)": [-11, -11, 27, 27, 28, 28, 42, 42, 48, 48, 70, 70, 71, 71, 85, 85, 89, 89, 97, 97, 113, 113, 124, 124, 130, 130, 140, 140, 140, 140, 153, 153, 165, 165, 173, 173], "q = (1/2, 1/2, 0)": [26, 29, 32, 36, 36, 43, 58, 62, 64, 65, 71, 72, 75, 83, 85, 90, 97, 100, 107, 109, 113, 123, 124, 127, 135, 135, 136, 137, 138, 143, 146, 153, 158, 160, 166, 172], "q = (1/2, 1/2, 1/2)": [29, 29, 37, 37, 38, 38, 61, 61, 70, 70, 75, 75, 79, 79, 86, 86, 95, 95, 107, 107, 113, 113, 130, 130, 133, 133, 137, 137, 145, 145, 149, 149, 160, 160, 168, 168]}, "dispersion_cm-1": {"(ζ, 0, 0)": {"ζ = 0": [-18, 0, 0, 0, 7, 39, 40, 46, 46, 53, 58, 60, 67, 81, 82, 87, 90, 91, 100, 107, 112, 117, 119, 123, 127, 133, 135, 139, 142, 145, 151, 156, 157, 164, 172, 181], "ζ = 1/2*": [26, 29, 32, 36, 37, 43, 58, 61, 64, 68, 71, 72, 72, 84, 84, 87, 97, 106, 106, 107, 112, 123, 126, 126, 134, 135, 136, 137, 139, 143, 146, 153, 158, 160, 166, 172], "ζ = 1": [-24, -7, 32, 33, 37, 37, 40, 41, 50, 55, 59, 63, 64, 72, 78, 84, 88, 95, 95, 112, 120, 121, 121, 124, 124, 126, 128, 139, 142, 143, 148, 148, 152, 157, 171, 189]}, "(0, ζ, 0)": {"ζ = 0": [-18, 0, 0, 0, 7, 39, 40, 46, 46, 53, 58, 60, 67, 80, 82, 90, 91, 99, 100, 107, 117, 119, 119, 123, 125, 127, 135, 139, 141, 142, 146, 151, 156, 157, 164, 190], "ζ = 1/2*": [-21, -6, 20, 27, 31, 35, 41, 43, 48, 52, 55, 61, 68, 72, 77, 90, 96, 98, 98, 108, 116, 120, 121, 123, 126, 127, 131, 139, 142, 142, 147, 149, 152, 158, 167, 190], "ζ = 1": [-24, -7, 32, 33, 37, 37, 40, 41, 50, 55, 59, 63, 64, 72, 78, 84, 88, 95, 95, 112, 120, 121, 121, 124, 124, 126, 128, 139, 142, 143, 148, 148, 152, 157, 171, 189]}, "(0, 0, ζ)": {"ζ = 0": [-18, 0, 0, 0, 7, 40, 40, 46, 46, 53, 58, 60, 67, 80, 82, 87, 91, 91, 100, 107, 112, 117, 123, 125, 127, 135, 139, 139, 141, 145, 151, 156, 157, 161, 172, 179], "ζ = 1/4*": [-16, -2, 14, 14, 25, 40, 41, 41, 45, 55, 56, 64, 72, 77, 78, 88, 90, 93, 99, 102, 111, 116, 124, 125, 128, 133, 139, 140, 141, 142, 150, 155, 162, 163, 171, 177], "ζ = 1/2": [-11, -11, 27, 27, 28, 28, 42, 42, 48, 48, 70, 70, 71, 71, 85, 85, 89, 89, 97, 97, 113, 113, 124, 124, 130, 130, 140, 140, 140, 140, 153, 153, 165, 165, 173, 173]}}, "density_of_states": {"bin_width_cm-1": 10, "percent_of_modes": [0, 1, 4, 8, 4, 5, 9, 6, 6, 7, 6, 4, 7, 8, 10, 8, 4, 2, 0], "percent_imaginary": 1.2}, "mean_frequency_cm-1": null, "zero_point_energy_meV_per_atom": null, "vibrational_entropy_J_per_K_mol_atoms": null, "isochoric_heat_capacity_J_per_K_mol_atoms": null}, "structure": {"cell": {"a": 4.404, "b": 14.758, "c": 10.931}, "sites": [["Ba", "4c", 0, 0.2613, 0.25], ["Y", "4a", 0, 0, 0], ["Au", "4c", 0, 0.5304, 0.25], ["Te", "8f", 0, 0.3569, 0.5513], ["Se", "4c", 0, 0.9268, 0.25]], "relaxed_in": "r²SCAN+rVV10", "starting_structure": "a calculated one from the Open Quantum Materials Database"}, "ground_state": {"method": "r²SCAN+rVV10", "program": "our DFT code", "energy_above_hull_meV_per_atom": 39, "magnetic_order": "none"}, "notes_on_the_results": {"notes": ["There are imaginary modes at 4 of the 6 wavevectors that were calculated. The lowest calculated mode is 24i cm⁻¹ at the zone-boundary point q = (1, 0, 0) ≡ (0, 1, 0). It has 74% of its kinetic energy on Au and 13% on Te, and moves the atoms mostly along a. Au moves furthest. So the crystal would probably distort at 0 K, unless zero-point motion prevents it. Heat can make such a structure stable, which harmonic phonons can't show.", "The sums over the modes don't count as values, since they need every mode to be real. With every imaginary mode, which is 1.2% of all, taken as a real one of the same size, the sums over the zone give a mean frequency of 98 cm⁻¹, a zero-point energy of 18.2 meV per atom, and at 298 K an entropy of 47.8 and a heat capacity of 24.4 J/(K·mol of atoms)."]}, "run_times": {"this_property": ["Our DFT code, r²SCAN+rVV10 single point, 55 runs: from 16 s (12 atoms, 192 k-points) to 89 s (24 atoms, 96 k-points) on 16 vCPUs (AMD EPYC), summing to 52 min.", "Our DFT code, r²SCAN DFPT permittivity and Born charges with their ground state (12 atoms, 80 k-points, further k-points of its own for the field's response): 95 s on 16 vCPUs (AMD EPYC).", "phonopy, phonon spectrum and thermal properties from given force constants (12 atoms): 3 s on 4 vCPUs (AMD EPYC).", "phonopy, phonon density of states from given force constants (12 atoms): 2 s on 4 vCPUs (AMD EPYC).", "phonopy, phonon dispersion from given force constants (12 atoms): 1 s on 4 vCPUs (AMD EPYC).", "Together these used 14 vCPU-hours."]}}